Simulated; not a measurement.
{"formula": "Cu2HgSiSe4", "space_group": "Pmn2_1", "property": "lattice thermal conductivity", "of": {"temperature_K": 600}, "method": {"name": "the phonons' Boltzmann equation with three-phonon, four-phonon and isotope scattering, and wave-like tunnelling between branches, on forces from r²SCAN", "program": "The DFT code, phono3py 4.13 and FourPhonon 1.3, with our own scripts for the force constants", "known_error": "In our tests near 300 K, some in PBEsol, crystals that were too anharmonic for this method or had imaginary modes came out at 0.3 to 4 times the measured value."}, "notes": ["The crystal is taken as perfectly ordered, and any mixing of its elements on one kind of site, as in a solid solution, would usually lower the conductivity, and greatly if their masses differ widely.", "An element's sites are numbered in the order in which the structure lists them.", "Wavevectors q are in the reciprocal axes of the conventional cell.", "The values leave out spin–orbit coupling.", "The remaining notes are on the crystal's structure and ground state.", "r²SCAN puts Cu's and Ag's filled d levels too high, so such a compound's gap is typically 0.6 to 1.1 eV too narrow, and can close."], "caution": "Some of these results are doubtful; see the notes after them.", "values": {"conductivity_W_per_m_K": null}, "structure": {"cell": {"a": 8.035, "b": 6.81, "c": 6.589}, "sites": [["Cu", "4b", 0.2517, 0.1738, 0], ["Hg", "2a", 0, 0.6493, 0.002], ["Si", "2a", 0, 0.3214, 0.4939], ["Se", "2a", 0, 0.2886, 0.8426], ["Se", "2a", 0, 0.6492, 0.4066], ["Se", "4b", 0.2268, 0.1574, 0.3642]], "relaxed_in": "r²SCAN", "starting_structure": "a calculated one from the Materials Project"}, "ground_state": {"method": "r²SCAN", "program": "dft", "energy_above_hull_meV_per_atom": 0, "magnetic_order": "none"}, "notes_on_the_results": {"notes": ["The conductivity isn't settled, since in displacements as large as thermal motion's at 600 K the cubic forces are 31.2% of the harmonic ones, and we trust force constants of the lattice at rest only up to 30%. The fitted force constants give no imaginary phonon.", "Its phonons' widths are on average 10.1% of their frequencies, where we trust this perturbation theory only up to 8%. The solution itself came to 0.59 W/(m K), as a mean over directions. That and the figures below may be far off, and count as no values. In our tests, crystals that were too anharmonic mostly came out at 0.4 to 0.9 times their measured conductivities, but CuI at 4 times. The force constants were fitted to the forces in 86 randomly displaced supercells, with Born charges found by perturbation theory with r²SCAN.", "By direction, the solution came to 0.69 W/(m K) along a, 0.54 along b and 0.53 along c.", "The heat capacity is 1.81 MJ/(m³ K). In displacements as large as classical thermal motion's, the cubic forces are 31% of the harmonic ones. The strongest bonds set that figure, which says little of a loosely held atom. Over all the modes, most of which carry little heat, the phonons' widths are on average 10.1% of their frequencies. Four-phonon collisions make 36% of the scattering of those that carry the heat.", "Half of the heat is carried by phonons below 20 cm⁻¹, and nine tenths below 73, in a spectrum that reaches 416 and whose widest gap runs from 214 to 377. Half is carried by free paths of over 27 nm, in modes that hold 0.21% of the heat capacity. Half is carried by phonons that are faster than 1.7 km/s, and half by those that live longer than 15 ps. These medians follow whichever modes still carry the heat, so more scattering can raise them.", "By frequency, in steps of 20 cm⁻¹ from zero, the shares of the heat are 51, 27, 6, 7, 2 and 3%, with 4% above 120. By branch, counted from the lowest at each wavevector, the first 6 carry 34, 33, 8, 3, 0 and 1%, and the other 42 together 22%.", "These are the 8 modes with the largest shares of the heat on this mesh of 441 wavevectors, each with its number of equivalent wavevectors, its frequency, speed and lifetime, and their joint share: branch 2 at q = (1/7, 0, 0), ×2, 12 cm⁻¹, 1.9 km/s, 88 ps, 6.9%; branch 1 at q = (0, 1/7, 0), ×2, 13 cm⁻¹, 1.8 km/s, 78 ps, 6.5%; branch 2 at q = (1/7, 1/7, 0), ×4, 17 cm⁻¹, 1.7 km/s, 44 ps, 5.3%; branch 1 at q = (0, 0, 1/9), ×2, 10 cm⁻¹, 1.7 km/s, 84 ps, 4.7%; branch 1 at q = (1/7, 0, 1/9), ×4, 15 cm⁻¹, 1.7 km/s, 41 ps, 4.5%; branch 1 at q = (1/7, 0, 0), ×2, 12 cm⁻¹, 1.9 km/s, 52 ps, 4.0%; branch 3 at q = (0, 1/7, 0), ×2, 26 cm⁻¹, 3.2 km/s, 12 ps, 3.5%; branch 2 at q = (1/7, 0, 1/9), ×4, 18 cm⁻¹, 2.0 km/s, 24 ps, 3.4%. The modes nearest Γ also stand for the longer waves that the mesh misses, so their shares, and those of the lowest frequencies, depend on the mesh. The four-phonon rates are sampled at random, so the lifetime and share of a mode that is scattered mostly that way can be far off.", "It would be 60% higher without four-phonon scattering, the same with one isotope of each element, and the same by relaxation times, which treat every collision as resisting the flow. Tunnelling between modes gives 28% of it, or 0.16 W/(m K), which is left out of the shares of the heat above. Our own correction for the longest sound waves, which phono3py's mesh samples poorly, gives 16% of the conductivity. In grains of 100 nm, whose walls scatter every phonon, it is 0.46 W/(m K), or 78% as much. Of the heat in those grains, tunnelling aside, half is carried below 25 cm⁻¹ and nine tenths below 99, and the lowest three branches carry 64%. With the bulk crystal's tunnelling, the conductivity within such a grain is 0.54 W/(m K) along a, 0.40 along b and 0.43 along c. Tunnelling isn't calculated again for the mean values without four-phonon scattering, with one isotope of each element and in grains, but is held at 0.16 W/(m K).", "By the fitted force constants, the lowest optical mode at Γ is 27 cm⁻¹, moving the atoms mostly along a, with 79% of its kinetic energy on Hg and 18% on Se (17% on Se3); and the lowest mode of the waves that double the cell, at q = (0, 1/2, 0), is 26 cm⁻¹, moving the atoms mostly along a, with 70% of its kinetic energy on Hg and 22% on Se (15% on Se3). Under 40 cm⁻¹ the fit can be off by tens of cm⁻¹, and can hide a weak instability.", "At 600 K its phonons are strongly damped. Heat then also shifts their frequencies, which is left out, and can change the value by a third or more.", "A separate calculation of its harmonic spectrum, by frozen waves, found no imaginary mode at its own wavevectors."]}, "run_times": {"this_property": ["Drawing of randomly displaced supercells: 2 s on 4 vCPUs (AMD EPYC).", "r²SCAN single point, 90 runs: from 31 s (48 atoms, 18 k-points) to 2.0 min (80 atoms, 36 k-points) on 16 vCPUs (AMD EPYC), summing to 96 min.", "r²SCAN DFPT permittivity and Born charges with their ground state (16 atoms, 120 k-points, further k-points of its own for the field's response): 2.0 min on 16 vCPUs (AMD EPYC).", "phono3py and FourPhonon, phonon Boltzmann transport with three-phonon scattering and randomly sampled four-phonon processes, after a fit of force constants to given forces (16 atoms, 441 three-phonon q-points): 2.4 min on 16 vCPUs (Intel Xeon).", "Together these used 27 vCPU-hours."]}}